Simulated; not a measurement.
{"formula": "YRuO4", "space_group": "P2_1/c", "property": "band gap", "method": {"name": "HSE06, without phonons or spin–orbit coupling", "program": "dft", "known_error": "In our one test on a magnet of a 4d or 5d metal HSE06's gap was about 2 eV wider than the measured one, and in 44 magnetic insulators of 3d metals it missed by 0.7 eV on average."}, "notes": ["Whether the gap is direct is judged in the zone of the magnetic cell, which is twice as large as the crystal's primitive cell and folds its bands.", "The remaining notes are on the crystal's structure and ground state.", "r²SCAN can choose the wrong magnetic order, or give one to a crystal that really has none."], "caution": "The crystal's structure or ground state is in some doubt; see the notes after the results.", "structure": {"cell": {"a": 7.444, "b": 5.297, "c": 7.377, "beta": 99.27}, "sites": [["Y", "4e", 0.1546, 0.218, 0.3945], ["Ru", "4e", 0.3365, 0.7286, 0.1975], ["O", "4e", 0.1113, 0.5184, 0.1746], ["O", "4e", 0.1833, 0.0046, 0.1221], ["O", "4e", 0.3309, 0.6351, 0.9436], ["O", "4e", 0.4373, 0.0997, 0.8017]], "relaxed_in": "r²SCAN", "starting_structure": "a calculated one from the Alexandria database"}, "values": {"band_gap_eV": 1.89, "gap_type": "direct", "least_direct_gap_eV": 1.89}, "ground_state": {"method": "r²SCAN", "program": "dft", "energy_above_hull_meV_per_atom": 0, "band_gap_eV": 0.8, "magnetic_order": "antiferromagnetic"}, "notes_on_the_results": {"notes": ["The remaining notes are on the crystal's structure and ground state.", "The ground state leaves out spin–orbit coupling, which is strong on Ru, and can change or remove the moments, and with them the order and any gap."]}, "run_times": {"this_property": ["HSE06 single point with band energies (48 atoms, 12 k-points, bands at 1 k-point, spin-polarised): 53 s on 32 vCPUs (AMD EPYC)."]}}